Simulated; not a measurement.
{"formula": "FePt2", "space_group": "I4/mmm", "property": "relaxed structure and formation energy", "method": {"name": "r²SCAN", "program": "our DFT code", "known_error": "On magnetic metals in our tests, it missed measured formation enthalpies by 0.08 eV per atom and volumes by 2% on average. Its competing phases and elements may have used any of our builds. Put on one zero, their energies agreed within 0.13 meV per atom in nine of ten, but about one magnetic run in fifty ended in another state."}, "notes": ["A learned potential took the relaxation's first steps, and DFT finished it. No distortion of lower symmetry was looked for, except any that an order of spins or orbitals brings, so the crystal may be unstable against one.", "The values with spin–orbit coupling rest on a further run, with no atom moved and the spins started along c. All the others leave it out. In our tests on six compounds, our DFT code and VASP differed by 0.01 eV per atom on average in the coupling's effect on the formation energy.", "The hull is built from a list of measured and predicted phases of these elements, in the same method. Most of those were relaxed by a learned potential and then loosely by DFT, which in a few left the potential's cell as it was.", "In our tests the cohesive energies of 22 transition metals missed by 0.4 eV per atom on average, and a compound carries its elements' errors in proportion.", "The states at the Fermi level are averaged over about 0.1 eV.", "The formation energy is relative to ferromagnetic bcc Fe and fcc Pt.", "Our list of phases has no other structure of this formula, so none was compared.", "r²SCAN puts the magnetic metals Cr, Fe and Co too low in energy beside many of their compounds, so one that has been made can seem unstable, most of all where that element is among its competing phases. In our tests, the formation energies of CoSb, Co₂P, Zr₂Co, HfCo₂, FeGe, FeSi and Cr₃Si lay about 0.1 to 0.2 eV per atom above measured ones, but those of Pt's alloys with Cr or Fe (CrPt₃, FePt, FePt₃ and Fe₃Pt) lay about as far below.", "r²SCAN can give a metal moments that are too large, or that the real one lacks, and can choose the wrong order."], "caution": "Some of these results are doubtful; see the notes after them.", "structure": {"cell": {"a": 2.748, "c": 11.419}, "sites": [["Fe", "2a", 0, 0, 0], ["Pt", "4e", 0, 0, 0.3425]], "relaxed_in": "r²SCAN", "before_relaxation": {"source": "a calculated one from the Alexandria database", "space_group": "C2/m", "cell": {"a": 10.298, "b": 2.741, "c": 6.488, "beta": 105.7}, "sites": [["Fe", "4i", 0.1436, 0, 0.0231], ["Pt", "4i", 0.1949, 0, 0.6513], ["Pt", "4i", 0.4712, 0, 0.7153]]}}, "values": {"formation_energy_eV_per_atom": -0.308, "energy_above_hull_meV_per_atom": 4, "cohesive_energy_eV_per_atom": 5.65, "band_gap_eV": 0.0, "states_at_fermi_level_per_eV_per_atom": 0.57, "unenhanced_sommerfeld_coefficient_mJ_per_K2_per_mol_of_atoms": 1.35, "density_g_per_cm3": 17.18, "volume_Å3_per_atom": 14.37, "magnetic_order": "ferromagnetic", "kind_of_order_is_decided_in_this_method": false, "net_moment_μB_per_formula_unit": 3.88, "formation_energy_with_spin_orbit_eV_per_atom": -0.286, "band_gap_with_spin_orbit_eV": 0.0, "states_at_fermi_level_with_spin_orbit_per_eV_per_atom": 0.6, "dimensions_of_bonding": 3, "is_polar": false, "nearest_neighbours_Å": {"Fe–Pt": 2.65}, "neighbours": {"Fe": "8 Pt at 2.65 Å and 4 Fe at 2.75 Å [cuboctahedron]", "Pt": "4 Fe at 2.65 Å and 8 Pt (4 at 2.75 and 4 at 2.87 Å) [cuboctahedron]"}, "lowest_mixture_of_other_formulas": [{"formula": "FePt3", "space_group": "Pm-3m", "share_of_atoms": 0.667, "formation_energy_eV_per_atom": -0.297, "structure_is_from": "the Materials Project"}, {"formula": "FePt", "space_group": "P4/mmm", "share_of_atoms": 0.333, "formation_energy_eV_per_atom": -0.341, "structure_is_from": "the Materials Project"}], "energy_above_that_mixture_meV_per_atom": 4}, "notes_on_the_results": {"notes": ["The crystal's relaxation began in space group C2/m with 6 atoms in the primitive cell, and ended within 0.03 Å of the higher symmetry of space group I4/mmm.", "The relaxed crystal is itself among the listed phases, one from Alexandria.", "The magnetic order is undecided, since an order that lay near or below parallel spins in rougher runs has no final run on this structure."]}, "run_times": {"relaxation_and_ground_state": ["The learned potential PET-OMat, first guess at the structure, which DFT may not use (6 atoms): 7 s on 4 vCPUs (AMD EPYC).", "Our DFT code, r²SCAN single point, 17 runs: from 14 s (6 atoms, 120 k-points, spin-polarised) to 36 s (6 atoms, 392 k-points, spin-polarised, light settings) on 4 vCPUs (Intel Xeon), summing to 7.6 min.", "Our DFT code, r²SCAN single point, 25 runs (spin-polarised): from 10 s (12 atoms, 216 k-points, light settings) to 46 s (12 atoms, 486 k-points) on 16 vCPUs, summing to 9.1 min.", "Our DFT code, r²SCAN relaxation, 14 runs (spin-polarised): from 19 s (6 atoms, 480 k-points, 5 steps) to 89 s (12 atoms, 245 k-points, 11 steps) on 16 vCPUs (Intel Xeon), summing to 11 min.", "Our DFT code, r²SCAN single point with band energies (3 atoms, 4,608 k-points, bands at 387 k-points, spin-polarised): 36 s on 4 vCPUs (Intel Xeon).", "Our DFT code, r²SCAN single point with density of states (3 atoms, 3,087 k-points, spin-polarised): 31 s on 4 vCPUs (Intel Xeon).", "Our DFT code, r²SCAN+SOC single point with density of states (3 atoms, 3,087 k-points): 21 s on 16 vCPUs (Intel Xeon).", "Together these used 6.0 vCPU-hours."]}}